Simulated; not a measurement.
{"formula": "Cs3LaAc2O6", "space_group": "C2/m", "property": "refractive index and optical absorption", "method": {"name": "r²SCAN by independent particles, moved to HSE06's gap, without excitons, local fields, phonons or spin–orbit coupling", "program": "dft", "known_error": "In our tests on 54 crystals with direct gaps over 1.2 eV, it missed the refractive index measured below the gap by 3% on average, while Abbe numbers were about a quarter too high, and absorption near the edge was often only half the measured."}, "notes": ["r²SCAN misplaces the f levels of La, so the transitions from or to them are unreliable.", "The onsets share the error of HSE06's gap. In our tests on 150 semiconductors to which it gave 1 to 4 eV, HSE06 missed the measured gap by 0.3 eV on average, and was up to about 1 eV too narrow in ionic ones.", "Coordinates of k are in the reciprocal axes of the conventional cell.", "The remaining notes are on the crystal's structure and ground state.", "The gap in r²SCAN is typically 20 to 30% too narrow, by our tests.", "With spin–orbit coupling a gap in r²SCAN is usually too narrow, so it needn't be nearer the real one than the gap without."], "caution": "Some of these results are doubtful; see the notes after them.", "values": {"refractive_index_at_long_wavelengths": 1.89, "electronic_permittivity": 3.58, "refractive_index_at_589_nm": 1.93, "refractive_index_at_589_nm_by_polarisation": {"perpendicular to the ab plane": 1.89, "along a": 1.95, "along b": 1.95}, "birefringence_at_long_wavelengths": 0.05, "birefringence_at_589_nm": 0.055, "abbe_number": 35, "onset_of_direct_absorption_at_1_per_μm_eV": 4.1, "onset_above_band_gap_eV": 0.29, "onset_of_direct_absorption_at_10_per_μm_eV": 5.57, "direct_absorption_at_589_nm_per_μm": 0, "efficiency_of_an_ideal_solar_cell_0.5_μm_thick_by_direct_absorption_percent": 0.0}, "structure": {"cell": {"a": 6.681, "b": 11.571, "c": 7.281, "beta": 107.8}, "sites": [["Cs", "2a", 0, 0, 0], ["Cs", "4g", 0, 0.3347, 0], ["La", "2d", 0, 0.5, 0.5], ["Ac", "4h", 0, 0.1667, 0.5], ["O", "4i", 0.2324, 0, 0.6739], ["O", "8j", 0.2206, 0.3372, 0.6736]], "relaxed_in": "r²SCAN", "starting_structure": "a calculated one from the Alexandria database"}, "ground_state": {"method": "r²SCAN", "program": "dft", "energy_above_hull_meV_per_atom": 6, "magnetic_order": "none"}, "notes_on_the_results": {"notes": ["Every transition is moved up by 0.92 eV, which makes the least direct gap 3.81 eV, as in HSE06. That is also its band gap.", "The transition across r²SCAN's least direct gap, at the zone-boundary point k = (0, 1, 0), is forbidden or nearly so: its Kane energy 2|p|²/m is under 0.01 eV. The first transition at that point whose mean Kane energy is 1 eV or more lies 2.94 eV higher.", "Some polarisation reaches 1 per μm at 4.01 eV, and at 4.21 eV all of them do, a spread of 0.20 eV. The first polarisation lies along b and the last perpendicular to the ab plane, 90° apart.", "Up to 11 eV, the mean ε₂, smoothed by 0.1 eV, has a peak of 5.0 at 8.2 eV.", "Spin–orbit coupling, which is left out, narrows the least direct gap by 0.20 eV, and may move the onsets by as much."]}, "run_times": {"this_property": ["HSE06 single point with band energies (12 atoms, 36 k-points, bands at 5 k-points): 24 s on 16 vCPUs (AMD EPYC).", "r²SCAN single point with independent-particle optics, 2 runs (12 atoms, 63 k-points): 34 s (1 k-point for the optics, 60 empty bands) and 9.5 min (87 empty bands, k·p interpolation between the k-points) on 4 vCPUs (Intel Xeon).", "Together these used 47 vCPU-minutes."]}}